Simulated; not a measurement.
{"formula": "Ta3AlB4", "space_group": "Pmmm", "property": "orbital make-up of the electronic states", "method": {"name": "r²SCAN, with Löwdin's projections of the states", "program": "our DFT code", "known_error": "In our tests on 61 crystals, our DFT code and VASP agreed within 0.05 eV on a centre and 1 point on a share nine times in ten, but another choice of orbitals often changes a share by 10 to 60% of itself, and typically moves a centre by 0.1 eV, or by 0.3 for an early metal's d and 0.7 for a metal's p."}, "notes": ["Our DFT code projects the states on free atoms' orbitals, made orthogonal by Löwdin's method, and our own script averages over energy, so counts and shares are approximate.", "A shell's centre is the mean energy of the middle 80% of its filled states, over all its element's atoms, and its marks are the means around their 10% and 90% points. Its count includes its share of the bonds, so a formally empty shell has one too.", "Energies are from the Fermi level, and states are counted down to −17 eV. A shell may have gaps between its marks, so its centre is a mean and needn't be a level. Weight in a distant band can pull a mark far out, and the centre too.", "Densities of states are of both spins, and are converged to about 5%, except beside narrow peaks and in dips. Those at the Fermi level are averaged over about 0.1 eV, so beside a steep edge they take in its tail.", "The rest of the states lies in shells that aren't named, such as most elements' outer s, or in no orbital, as between the atoms. Most metals' empty p shells aren't projected on, so their neighbours' counts and shares take in part of that weight.", "These states are calculated without spin–orbit coupling, which would split Ta 5d."], "structure": {"cell": {"a": 3.102, "b": 3.285, "c": 8.503}, "sites": [["Ta", "1a", 0, 0, 0], ["Ta", "2s", 0.5, 0, 0.3068], ["Al", "1g", 0, 0.5, 0.5], ["B", "2r", 0, 0.5, 0.2173], ["B", "2t", 0.5, 0.5, 0.1079]], "relaxed_in": "r²SCAN", "starting_structure": "a calculated one from the Open Quantum Materials Database"}, "values": {"filled_shells": {"Ta 5d": {"electrons_per_atom": 4.1, "centre_eV": -3.64, "lower_mark_eV": -8.6, "upper_mark_eV": -0.4}, "Al 3p": {"electrons_per_atom": 2.0, "centre_eV": -4.27, "lower_mark_eV": -8.7, "upper_mark_eV": -1.9}, "B 2p": {"electrons_per_atom": 2.5, "centre_eV": -5.72, "lower_mark_eV": -10.2, "upper_mark_eV": -2.6}}, "states_at_the_fermi_level_per_eV_per_atom": 0.44, "mean_states_per_eV_per_atom_in_ranges_from_the_fermi_level": {"−1.5 to 0 eV": 0.32, "−0.3 to 0 eV": 0.54, "0 to 0.3 eV": 0.36, "0 to 1.5 eV": 0.25}, "shares_at_the_fermi_level_percent": {"Ta 5d": 78, "B 2p": 10, "Al 3p": 5, "the rest": 7}, "states_at_the_fermi_level_per_eV_per_atom_of_its_element": {"Ta 5d": 0.92, "Al 3p": 0.16, "B 2p": 0.086}}, "ground_state": {"method": "r²SCAN", "program": "our DFT code", "energy_above_hull_meV_per_atom": 97, "magnetic_order": "none"}, "notes_on_the_results": {"notes": ["Within 1.5 eV of the Fermi level the density of states, per eV and atom and averaged over about 0.1 eV, is highest (0.57) at −0.15 eV. It stays above half of that from −0.78 to +0.38 eV. Within 1.5 eV of the Fermi level it is lowest (0.13) at −1.40 eV."]}, "run_times": {"this_property": ["Our DFT code, r²SCAN single point with density of states (8 atoms, 484 k-points, 3,360-point k-mesh for the density of states): 22 s on 16 vCPUs (Intel Xeon)."]}}